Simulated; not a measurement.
{"formula": "LaIrAl", "space_group": "Pnma", "property": "plasma frequency and Fermi velocity", "method": {"name": "r²SCAN", "program": "The DFT code and BoltzTraP2 26.3.1", "known_error": "In our tests on 28 metals, its plasma frequencies missed the measured ones by 13% in the median and were mostly too high, most of all in the magnets Fe and FeSn, at 1.7 and 2.6 times the measured."}, "notes": ["BoltzTraP2 interpolated the bands from 2520 irreducible k-points. The sums over the Fermi surface are at 300 K, without spin–orbit coupling. The plasma frequency is Drude's, unscreened. All electrons are taken to have one mean free path λ, which isn't calculated. Correlations that make electrons heavier are left out."], "values": {"plasma_frequency_eV": 3.55, "rms_fermi_velocity_1e5_m_per_s": 4.04, "resistivity_times_mean_free_path_1e-16_ohm_m2": 17.2, "lowest_plasma_frequency_eV": 2.51, "highest_plasma_frequency_eV": 4.3, "resistivity_times_mean_free_path_along_best_axis_1e-16_ohm_m2": 11.8, "resistivity_times_mean_free_path_along_worst_axis_1e-16_ohm_m2": 31.8}, "structure": {"cell": {"a": 7.178, "b": 4.281, "c": 8.208}, "sites": [["La", "4c", 0.0368, 0.25, 0.1811], ["Ir", "4c", 0.2762, 0.25, 0.8847], ["Al", "4c", 0.131, 0.25, 0.5585]], "relaxed_in": "r²SCAN", "starting_structure": "a calculated one from the Alexandria database"}, "ground_state": {"method": "r²SCAN", "program": "dft", "energy_above_hull_meV_per_atom": 0, "magnetic_order": "none"}, "notes_on_the_results": {"notes": ["The plasma frequency is 4.30 eV along b, 3.60 along a and 2.51 along c, with a root mean square of 3.55. On their own k-mesh, these sums have 0.62 states per eV and atom at the Fermi level.", "The resistivity times λ is 11.8 × 10⁻¹⁶ Ω m² along b, 17.0 along a and 31.8 along c, with a harmonic mean of 17.2."]}, "run_times": {"this_property": ["r²SCAN single point with band energies, 10 runs (12 atoms, 200 k-points): from 10 s (bands at 156 k-points) to 46 s (bands at 1,260 k-points) on 16 vCPUs (AMD EPYC), summing to 3.9 min.", "BoltzTraP2, band interpolation and Boltzmann transport, 5 runs (12 atoms, 8 bands): from 3 s (69 irreducible k-points) to 36 s (2,520 irreducible k-points) on 4 vCPUs, summing to 55 s.", "Together these used 66 vCPU-minutes."]}}